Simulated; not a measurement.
{"formula": "Cu2Au4AlSb", "space_group": "R-3m", "property": "Mössbauer parameters", "of": {"nucleus": "121Sb"}, "method": {"name": "r²SCAN", "program": "dft", "known_error": "In our tests its isomer shifts missed 16 measured ones by 0.5 mm/s on average, and its quadrupole couplings missed 83 measured ones of various elements, three of them Sb's, by 10% in the median."}, "notes": ["The parameters are for atoms at rest. Velocities are for the γ ray of 37.13 keV. The coupling is eQVzz, for the ground level's tabulated quadrupole moment Q of −543 mb (Stone, IAEA, INDC(NDS)-0833, 2021).", "The isomer shift is against InSb, from the density at the nucleus by a straight line that is fitted to the measured shifts of 16 sites. In our tests that line put InSb itself at +0.47 mm/s, and not at zero. How well it ranks similar crystals hasn't been tested.", "Spin–orbit coupling is left out, which can move the gradients at and beside Au and Sb. In our tests it moved some heavy elements' by next to nothing, and Bi's in Bi₂Se₃ by over half."], "structure": {"cell": {"a": 4.37, "c": 24.896}, "sites": [["Cu", "6c", 0, 0, 0.2615], ["Au", "6c", 0, 0, 0.1071], ["Au", "6c", 0, 0, 0.3701], ["Al", "3a", 0, 0, 0], ["Sb", "3b", 0, 0, 0.5]], "relaxed_in": "r²SCAN", "starting_structure": "a calculated one from the Alexandria database"}, "values": {"sites": {"Sb": {"isomer_shift_mm_per_s": -3.4, "quadrupole_coupling_mm_per_s": -7.5, "Vzz_1e21_V_per_m2": 17.1, "asymmetry": 0, "Vzz_axis": "along c (towards a neighbouring Au)"}}}, "ground_state": {"method": "r²SCAN", "program": "dft", "energy_above_hull_meV_per_atom": 102, "magnetic_order": "none"}, "notes_on_the_results": {"notes": ["By Löwdin's projections, Sb's valence shell holds 1.90 s and 3.59 p electrons, of which the p orbital along the axis of Vzz holds 1.11 electrons, and the two across it 1.24 each on average. These counts move charge from anions to cations, so they compare only between sites with like neighbours, and to about 0.03 electron. In our tests an imbalance of under 0.2 electron followed the gradient poorly. In a few test crystals an s electron was worth about −19 mm/s of shift, and a p electron +1."]}, "run_times": {"this_property": ["r²SCAN single point with electric field gradients (8 atoms, 3,200 k-points): 19 s on 16 vCPUs (AMD EPYC).", "r²SCAN single point with electric field gradients (8 atoms, 1,350 k-points): 28 s on 4 vCPUs (AMD EPYC).", "r²SCAN single point (8 atoms, 722 k-points): 25 s on 4 vCPUs (AMD EPYC).", "Together these used 8.6 vCPU-minutes."]}}